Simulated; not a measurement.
{"formula": "Y3Mg3RhZn2", "space_group": "P-62m", "property": "plasma frequency and Fermi velocity", "method": {"name": "r²SCAN", "program": "The DFT code and BoltzTraP2 26.3.1", "known_error": "In our tests on 28 metals, its plasma frequencies missed the measured ones by 13% in the median and were mostly too high, most of all in the magnets Fe and FeSn, at 1.7 and 2.6 times the measured."}, "notes": ["BoltzTraP2 interpolated the bands from 592 irreducible k-points. The sums over the Fermi surface are at 300 K, without spin–orbit coupling. The plasma frequency is Drude's, unscreened. All electrons are taken to have one mean free path λ, which isn't calculated. Correlations that make electrons heavier are left out."], "values": {"plasma_frequency_eV": 3.54, "rms_fermi_velocity_1e5_m_per_s": 3.14, "resistivity_times_mean_free_path_1e-16_ohm_m2": 13.5, "lowest_plasma_frequency_eV": 3.05, "highest_plasma_frequency_eV": 4.36, "resistivity_times_mean_free_path_along_best_axis_1e-16_ohm_m2": 8.8, "resistivity_times_mean_free_path_along_worst_axis_1e-16_ohm_m2": 18.5}, "structure": {"cell": {"a": 7.357, "c": 4.263}, "sites": [["Y", "3f", 0.4025, 0, 0], ["Mg", "3g", 0.7634, 0, 0.5], ["Rh", "1a", 0, 0, 0], ["Zn", "2d", "1/3", "2/3", 0.5]], "relaxed_in": "r²SCAN", "starting_structure": "a calculated one from the Open Quantum Materials Database"}, "ground_state": {"method": "r²SCAN", "program": "dft", "energy_above_hull_meV_per_atom": 43, "magnetic_order": "none"}, "notes_on_the_results": {"notes": ["The plasma frequency is 3.05 eV in the ab plane and 4.36 along c, with a root mean square of 3.54. On their own k-mesh, these sums have 1.08 states per eV and atom at the Fermi level.", "The resistivity times λ is 18.5 × 10⁻¹⁶ Ω m² in the ab plane and 8.80 along c, with a harmonic mean of 13.5."]}, "run_times": {"this_property": ["r²SCAN single point with band energies, 2 runs (9 atoms, 243 k-points): 17 s (bands at 48 k-points) and 25 s (bands at 108 k-points) on 4 vCPUs (AMD EPYC).", "r²SCAN single point with band energies, 5 runs (9 atoms, 243 k-points): from 12 s (bands at 252 k-points) to 22 s (bands at 592 k-points) on 16 vCPUs (AMD EPYC), summing to 87 s.", "BoltzTraP2, band interpolation and Boltzmann transport, 4 runs (9 atoms, 6 bands): from 3 s (48 irreducible k-points) to 6 s (592 irreducible k-points) on 4 vCPUs (AMD EPYC), summing to 15 s.", "Together these used 27 vCPU-minutes."]}}